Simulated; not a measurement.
{"formula": "Ba2PtSn2", "space_group": "C2/m", "property": "plasma frequency and Fermi velocity", "method": {"name": "r²SCAN", "program": "The DFT code and BoltzTraP2 26.3.1", "known_error": "In our tests on 28 metals, its plasma frequencies missed the measured ones by 13% in the median and were mostly too high, most of all in the magnets Fe and FeSn, at 1.7 and 2.6 times the measured."}, "notes": ["BoltzTraP2 interpolated the bands from 4121 irreducible k-points. The sums over the Fermi surface are at 300 K, without spin–orbit coupling. The plasma frequency is Drude's, unscreened. All electrons are taken to have one mean free path λ, which isn't calculated. Correlations that make electrons heavier are left out."], "values": {"plasma_frequency_eV": 2.65, "rms_fermi_velocity_1e5_m_per_s": 4.13, "resistivity_times_mean_free_path_1e-16_ohm_m2": 31.8, "lowest_plasma_frequency_eV": 1.43, "highest_plasma_frequency_eV": 3.33, "resistivity_times_mean_free_path_along_best_axis_1e-16_ohm_m2": 19.0, "resistivity_times_mean_free_path_along_worst_axis_1e-16_ohm_m2": 89.2}, "structure": {"cell": {"a": 12.371, "b": 4.812, "c": 12.018, "beta": 114.91}, "sites": [["Ba", "4i", 0.0152, 0, 0.1634], ["Ba", "4i", 0.1883, 0, 0.6123], ["Pt", "4i", 0.3054, 0, 0.1666], ["Sn", "4i", 0.2986, 0, 0.9367], ["Sn", "4i", 0.4892, 0, 0.6196]], "relaxed_in": "r²SCAN", "starting_structure": "a calculated one from the Alexandria database"}, "ground_state": {"method": "r²SCAN", "program": "dft", "energy_above_hull_meV_per_atom": 88, "magnetic_order": "none"}, "notes_on_the_results": {"notes": ["The plasma frequency is 3.33 eV along b, 2.82 at 7° from the normal to the ab plane and 1.43 at 7° from a, with a root mean square of 2.65. On their own k-mesh, these sums have 0.51 states per eV and atom at the Fermi level.", "The resistivity times λ is 19.0 × 10⁻¹⁶ Ω m² along b, 32.8 at 8° from the normal to the ab plane and 89.2 at 8° from a, with a harmonic mean of 31.8."]}, "run_times": {"this_property": ["r²SCAN single point with band energies, 11 runs (10 atoms, 128 k-points): from 17 s (bands at 320 k-points) to 70 s (bands at 1,412 k-points) on 16 vCPUs, summing to 6.9 min.", "BoltzTraP2, band interpolation and Boltzmann transport, 4 runs (10 atoms, 5 bands): from 3 s (69 irreducible k-points) to 8 s (1,412 irreducible k-points) on 4 vCPUs (AMD EPYC), summing to 17 s.", "BoltzTraP2, band interpolation and Boltzmann transport (10 atoms, 5 bands, 4,121 irreducible k-points): 41 s on 32 vCPUs (Intel Xeon).", "Together these used 2.2 vCPU-hours."]}}